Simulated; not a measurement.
{"formula": "Ag2CuGeTe4", "space_group": "I-4", "property": "optical response and colour of a metal", "method": {"name": "r²SCAN+rVV10", "program": "dft", "known_error": "In our tests on 21 metals, its reflectance near 633 nm missed the measured one by 4 percentage points in the median, but by 19 to 28 in copper, TiN and AuAl₂, and in an earlier test by 38 in VN."}, "notes": ["The spectrum is that of independent particles, without local fields or spin–orbit coupling. The free electrons' damping isn't calculated, but taken as 0.1 eV. The transitions between bands are smeared by 0.1 eV, and their lifetimes, which would smooth peaks and dips, are left out.", "A reflectance is a flat surface's at normal incidence, and the colour is that of its mirror reflection in daylight. They and ε are means over polarisations. The film is free-standing and has that mean ε, and the sunlight is AM1.5G. The sphere is far smaller than the wavelength, and a value for a range is a mean over photon energy. The dip is the lowest clear local minimum from 390 to 750 nm, and its place is only rough.", "r²SCAN+rVV10 puts the filled d bands of Ag too high, so any transitions from them begin too low, in a true metal by some tenths of an eV.", "The lowest plasmon is taken as the first energy at which ε₁ rises through zero with an ε₂ under 2, or under 5 if that zero is sharp. The strongest peak of energy loss can lie far higher. Over 8 eV ε₁ often grazes zero, so the plasmon can be many eV wide, and another zero could have counted. Its energy hasn't been tested against measurement."], "structure": {"cell": {"a": 6.226, "c": 11.894}, "sites": [["Ag", "2a", 0, 0, 0], ["Ag", "2c", 0, 0.5, 0.25], ["Cu", "2b", 0, 0, 0.5], ["Ge", "2d", 0, 0.5, 0.75], ["Te", "8g", 0.2275, 0.2454, 0.6208]], "relaxed_in": "r²SCAN+rVV10", "starting_structure": "a calculated one from the Alexandria database"}, "values": {"unscreened_plasma_energy_of_free_electrons_eV": 2.8, "polarisation_of_plasmon_and_onset": "none, as they are those of the mean ε", "lowest_plasmon_eV": 14.34, "interband_onset_eV": null, "reflectance_percent": {"450 nm": 27, "550 nm": 20, "633 nm": 25, "650 nm": 26}, "permittivity_at_633_nm": {"ε1": 3.8, "ε2": 5.3}, "dip_in_reflectance": {"wavelength_nm": 550, "reflectance_percent": 20}, "interband_ε2": {"0.5 eV": 14, "0.75 eV": 12, "1 eV": 5.4, "1.25 eV": 6.5, "1.5 eV": 6.8, "2 eV": 5.1, "3 eV": 6.3, "5 eV": 9.5}, "colour_CIELAB": {"L*": 55, "a*": 6, "b*": -8, "C*": 9}, "sunlight_absorbed_by_an_opaque_piece_percent": 68, "daylight_through_a_10_nm_film_percent": 63, "width_of_hyperbolic_range_eV": 0.0, "absorption_of_a_small_sphere_in_water_um2_per_um3": {"400 to 700 nm": 11, "700 to 1350 nm": 11}, "mean_interband_ε2_from_800_to_2500_nm": 8.5}, "ground_state": {"method": "r²SCAN+rVV10", "program": "dft", "energy_above_hull_meV_per_atom": 15, "magnetic_order": "none"}, "notes_on_the_results": {"notes": ["The mean ε₁ first rises through zero at 1.05 eV, but with an ε₂ of 5.7 that is too damped to count as a plasmon. The lowest zero that is sharp, or has little loss, is the plasmon at 14.34 eV.", "Up to 8 eV, the mean ε₂ of the transitions between bands has local peaks of 6.9 at 1.6 eV and 10 at 4.9 eV. It is already over 1 at 0.3 eV, the lowest energy that is looked at, so no onset is given. A clear window, in which it stays under 1 just above the plasmon, is looked for only where the plasmon lies under 5 eV.", "Between 0.5 and 5 eV, a small sphere of it in water absorbs with its most prominent peak at 1.00 eV, where its cross-section for each volume is 16 μm² per μm³ and ε is −1.5 + 6.1i. By 5 eV that cross-section has risen further, to 45. The sphere's plasmon needs ε₁ near −3.5 and a small ε₂.", "From 5.20 eV to 5.81 eV, ε₁ is negative for one polarisation and positive for another, and that is the widest of several such stretches. But to count as hyperbolic it has to be larger in size than ε₂ in both, and no such range is 0.05 eV wide. Within that stretch it comes nearest at 5.68 eV, where ε is −0.61 + 7.2i across c and 1.8 + 6.7i along c."]}, "run_times": {"this_property": ["r²SCAN+rVV10 single point with independent-particle optics (8 atoms, 245 k-points, 63 empty bands, k·p interpolation between the k-points): 43 min on 4 vCPUs (AMD EPYC)."]}}